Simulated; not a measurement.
{"formula": "Hf3Cu2Au", "space_group": "P4mm", "property": "magnetic ground state among collinear orders", "method": {"name": "r²SCAN", "program": "dft", "known_error": "On metals with no moment on V to Ni or in an f shell in our tests, it told rightly whether a magnet has a net moment or is an antiferromagnet in 4 of 7, gave moments to 7 of 18 that have no magnetic order, and made weak magnets' moments several times too large. Its competing phases and elements may have used any of our builds. Put on one zero, their energies agreed within 0.13 meV per atom in nine of ten, but about one magnetic run in fifty ended in another state."}, "notes": ["The moments are spins alone, and a site's is that within a sphere whose radius is about 0.4 of its atom's shortest bond.", "A label such as Hf1 counts that element's sites, in the structure's order.", "The values with spin–orbit coupling rest on a further run, with no atom moved and the spins started along c. All the others leave it out.", "The polarisation is averaged over about 0.1 eV."], "caution": "Some of these results are doubtful; see the notes after them.", "structure": {"cell": {"a": 3.313, "c": 9.66}, "sites": [["Hf", "1a", 0, 0, 0], ["Hf", "1a", 0, 0, 0.3313], ["Hf", "1b", 0.5, 0.5, 0.5352], ["Cu", "1a", 0, 0, 0.6904], ["Cu", "1b", 0.5, 0.5, 0.1614], ["Au", "1b", 0.5, 0.5, 0.8361]], "relaxed_in": "r²SCAN", "starting_structure": "a calculated one from the Open Quantum Materials Database"}, "values": {"magnetic_order": "ferromagnetic", "kind_of_order_is_decided_in_this_method": false, "net_moment_μB_per_formula_unit": 0.32, "magnetisation_T": 0.035, "site_moments_μB": {"Hf1": 0.13, "Cu2": 0.04}, "spin_polarisation_at_fermi_level_percent": 13, "with_spin_orbit": {"sizes_of_spin_moments_μB": {"Hf": {"from": 0.0, "to": 0.14}}, "net_spin_moment_μB_per_formula_unit": 0.36}, "without_it_on_the_same_k_points": {"sizes_of_spin_moments_μB": {"Hf": {"from": 0.0, "to": 0.15}}, "net_spin_moment_μB_per_formula_unit": 0.39}, "list_of_orders": [{"order": "parallel spins", "energy_meV_per_magnetic_atom": 0}, {"order": "no moments", "energy_meV_per_magnetic_atom": 5.7}]}, "ground_state": {"method": "r²SCAN", "program": "dft", "energy_above_hull_meV_per_atom": 72}, "notes_on_the_results": {"notes": ["By their coarse meshes of k-points, the list's energies can be several meV off.", "The magnetic order is undecided, since a rougher run with opposed spins, which are slight within the atomic spheres, ended near or below parallel spins and wasn't followed up. The values are for the lowest of the other states. DFT often gives a metal weak moments that the real one lacks, so this one's may not be real.", "No state is clearly lower than this one, of those found from six collinear starts. The list's distances and energies, per magnetic atom, are from rougher runs with fewer k-points, on the structure relaxed from parallel spins. With the two compared states relaxed and with the full k-points, the best other state lies 4.8 meV per magnetic atom higher. One rougher run, whose opposed spins are slight within the atomic spheres, ended 0.3 meV per magnetic atom below parallel spins, and isn't counted among the other states. So parallel spins may lead by less or not at all. The atoms that count as magnetic here are 1/3 of the Hf."]}}